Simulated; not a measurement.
{"formula": "Sc3Ag4", "space_group": "I4/mmm", "property": "relaxed structure and formation energy", "method": {"name": "r²SCAN", "program": "dft", "known_error": "On alloys and other crystals with few anions or none in our tests, it missed measured formation enthalpies by 0.05 eV per atom and volumes by 1.5% on average. Its competing phases and elements may have used any of our builds. Put on one zero, their energies agreed within 0.13 meV per atom in nine of ten, but about one magnetic run in fifty ended in another state."}, "notes": ["A learned potential took the relaxation's first steps, and DFT finished it. No distortion of lower symmetry was looked for, except any that an order of spins or orbitals brings, so the crystal may be unstable against one.", "The hull is built from a list of measured and predicted phases of these elements, in the same method. Most of those were relaxed by a learned potential and then loosely by DFT, which in a few left the potential's cell as it was.", "In our tests the cohesive energies of 22 transition metals missed by 0.4 eV per atom on average, and a compound carries its elements' errors in proportion.", "The states at the Fermi level are averaged over about 0.1 eV.", "A label such as Sc1 counts that element's sites, in the structure's order.", "The formation energy is relative to hcp Sc (ferromagnetic in r²SCAN, unlike the real metal; the moments lower that metal by about 40 meV per Sc atom) and fcc Ag.", "Our list of phases has no other structure of this formula, so none was compared.", "r²SCAN can give a metal moments that are too large, or that the real one lacks, and can choose the wrong order."], "structure": {"cell": {"a": 3.534, "c": 21.85}, "sites": [["Sc", "2a", 0, 0, 0], ["Sc", "4e", 0, 0, 0.2965], ["Ag", "4e", 0, 0, 0.1373], ["Ag", "4e", 0, 0, 0.4322]], "relaxed_in": "r²SCAN", "before_relaxation": {"source": "a calculated one from the Alexandria database", "space_group": "I4/mmm", "cell": {"a": 3.562, "c": 21.989}, "sites": [["Sc", "2a", 0, 0, 0], ["Sc", "4e", 0, 0, 0.2956], ["Ag", "4e", 0, 0, 0.1383], ["Ag", "4e", 0, 0, 0.4322]]}}, "values": {"formation_energy_eV_per_atom": -0.249, "energy_above_hull_meV_per_atom": 28, "cohesive_energy_eV_per_atom": 3.62, "band_gap_eV": 0.0, "states_at_fermi_level_per_eV_per_atom": 0.43, "unenhanced_sommerfeld_coefficient_mJ_per_K2_per_mol_of_atoms": 1.01, "density_g_per_cm3": 6.89, "volume_Å3_per_atom": 19.49, "magnetic_order": "antiferromagnetic", "kind_of_order_is_decided_in_this_method": true, "net_moment_μB_per_formula_unit": 0.0, "dimensions_of_bonding": 3, "is_polar": false, "nearest_neighbours_Å": {"Sc–Ag": 2.89}, "neighbours": {"Sc1": "10 Ag (8 at 2.91 and 2 at 3.00 Å) and 4 Sc at 3.53 Å", "Sc2": "6 Ag (4 at 2.89, 1 at 2.97 and 1 at 3.48 Å) and 8 Sc (4 at 3.22 and 4 at 3.53 Å)", "Ag1": "6 Sc (4 at 2.89, 1 at 3.00 and 1 at 3.48 Å) and 4 Ag at 2.92 Å", "Ag2": "5 Sc (4 at 2.91 and 1 at 2.97 Å) and 5 Ag (4 at 2.92 and 1 at 2.96 Å)"}, "lowest_mixture_of_other_formulas": [{"formula": "ScAg", "space_group": "Pm-3m", "share_of_atoms": 0.571, "formation_energy_eV_per_atom": -0.266, "structure_is_from": "the Materials Project"}, {"formula": "ScAg2", "space_group": "I4/mmm", "share_of_atoms": 0.429, "formation_energy_eV_per_atom": -0.292, "structure_is_from": "the Materials Project"}], "energy_above_that_mixture_meV_per_atom": 28}, "notes_on_the_results": {"notes": ["The relaxed crystal is itself among the listed phases, one from Alexandria."]}, "run_times": {"relaxation_and_ground_state": ["The learned potential PET-MAD, first guess at the structure, which DFT may not use (7 atoms): 12 s on 4 vCPUs (AMD EPYC).", "r²SCAN single point, 8 runs: from 7 s (7 atoms, 256 k-points, light settings) to 35 s (14 atoms, 128 k-points, spin-polarised, light settings) on 4 vCPUs (AMD EPYC), summing to 2.9 min.", "r²SCAN single point, 3 runs (spin-polarised): from 22 s (14 atoms, 196 k-points, light settings) to 58 s (28 atoms, 128 k-points, light settings) on 16 vCPUs (AMD EPYC), summing to 1.7 min.", "r²SCAN relaxation (7 atoms, 288 k-points, spin-polarised, 5 steps): 12 s on 16 vCPUs (AMD EPYC).", "r²SCAN single point, 2 runs (spin-polarised, light settings): 48 s (14 atoms, 128 k-points) and 81 s (7 atoms, 256 k-points) on 4 vCPUs (AMD EPYC).", "r²SCAN single point, 3 runs (14 atoms, spin-polarised, light settings): from 27 s (196 k-points) to 35 s (128 k-points) on 16 vCPUs (AMD EPYC), summing to 96 s.", "r²SCAN single point with band energies (14 atoms, 392 k-points, bands at 100 k-points, spin-polarised): 37 s on 16 vCPUs (AMD EPYC).", "Together these used 87 vCPU-minutes."]}}